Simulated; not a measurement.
{"formula": "Na2Pd2US4", "space_group": "C2/m", "property": "band gap", "method": {"name": "HSE06, without phonons or spin–orbit coupling", "program": "dft", "known_error": "We have no test on such magnets, and in our tests on four magnetic dioxides of actinides HSE06 missed the measured gap by 0.3 eV on average."}, "notes": ["Whether the gap is direct is judged in the zone of the magnetic cell, which is twice as large as the crystal's primitive cell and folds its bands.", "HSE06 with spin–orbit coupling isn't set up here for magnets.", "Spin–orbit coupling, which is left out, splits a partly filled f shell, and may change this gap markedly.", "The remaining notes are on the crystal's structure and ground state.", "A partly filled 5f shell has several states in r²SCAN, and a calculation can end in one that is up to 0.1 eV per atom above the lowest, with another gap and another ranking of the magnetic orders. In our tests, r²SCAN's volumes for metals with moments on uranium ran from 4% too small to 7% too large.", "DFT can miss strong correlation in the 5f bands of uranium, so the real states at the Fermi level may be quite different.", "r²SCAN can give a metal moments that are too large, or that the real one lacks, and can choose the wrong order."], "caution": "Some of these results are doubtful; see the notes after them.", "values": {"band_gap_eV": 0.26, "gap_type": "indirect", "least_direct_gap_eV": 0.33, "band_gap_with_spin_orbit_eV": null}, "structure": {"cell": {"a": 14.115, "b": 3.91, "c": 7.171, "beta": 111.92}, "sites": [["Na", "4i", 0.1332, 0, 0.5664], ["Pd", "4i", 0.3061, 0, 0.9607], ["U", "2a", 0, 0, 0], ["S", "4i", 0.1978, 0, 0.226], ["S", "4i", 0.4818, 0, 0.2436]], "relaxed_in": "r²SCAN", "starting_structure": "a calculated one from the Alexandria database"}, "ground_state": {"method": "r²SCAN", "program": "dft", "energy_above_hull_meV_per_atom": 94, "band_gap_eV": 0.0, "band_gap_with_spin_orbit_eV": 0.0, "magnetic_order": "antiferromagnetic"}, "notes_on_the_results": {"notes": ["HSE06's state is the lower of two that were found with the d or f orbitals filled differently, by 2 meV per atom.", "The remaining notes are on the crystal's structure and ground state.", "The ground state's moments on uranium are the spins alone, without the orbital moments that spin–orbit coupling brings. The real moments on uranium, and their order, may be quite different, and in many such metals they vanish.", "The ground state's bands, in r²SCAN, touch or overlap only slightly, and that functional can close a real gap."]}, "run_times": {"this_property": ["HSE06 single point with band energies, 3 runs (18 atoms, 48 k-points, spin-polarised): from 28 min to 71 min (both of those: bands at 10 k-points) on 32 vCPUs (Intel Xeon), summing to 2.2 h.", "PBEsol+U single point, 2 runs (18 atoms, 8 k-points, spin-polarised): 46 s to 4.0 min each on 4 vCPUs (Intel Xeon).", "PBEsol+U search for the lowest filling of the orbitals (18 atoms, 8 k-points, spin-polarised, light settings): 7.7 min on 4 vCPUs (Intel Xeon).", "Together these used 71 vCPU-hours."]}}